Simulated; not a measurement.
{"formula": "Sc2MgIr2", "space_group": "Immm", "property": "electric field gradients and quadrupole couplings", "method": {"name": "r²SCAN", "program": "dft", "known_error": "These runs use's own PAW data, which differ from the ground state's."}, "notes": ["The gradients are for atoms at rest. Vzz is the tensor's principal value of largest size. A coupling is the size of eQVzz/h, for the isotope's tabulated quadrupole moment Q (Stone, IAEA, INDC(NDS)-0833, 2021).", "Spin–orbit coupling is left out, which can move the gradients at and beside Ir. In our tests it moved some heavy elements' by next to nothing, and Bi's in Bi₂Se₃ by over half."], "caution": "Some of these results are doubtful; see the notes after them.", "structure": {"cell": {"a": 4.215, "b": 5.731, "c": 7.552}, "sites": [["Sc", "4i", 0, 0, 0.2957], ["Mg", "2b", 0, 0.5, 0.5], ["Ir", "4g", 0, 0.2745, 0]], "relaxed_in": "r²SCAN", "starting_structure": "a calculated one from the Alexandria database"}, "values": {"sites": {"Sc": {"Vzz_1e21_V_per_m2": -3.09, "asymmetry": 0.26, "isotope": "45Sc", "quadrupole_coupling_size_MHz": 16.4, "highest_NQR_line_MHz": 3.5}, "Mg": {"Vzz_1e21_V_per_m2": 3.76, "asymmetry": 0.58, "isotope": "25Mg", "quadrupole_coupling_size_MHz": 18.1, "highest_NQR_line_MHz": 5.13}, "Ir": {"Vzz_1e21_V_per_m2": -36.1, "asymmetry": 0.41, "Vzz_axis": "along b (towards a neighbouring Ir)", "isotope": "191Ir", "quadrupole_coupling_size_MHz": 713, "highest_NQR_line_MHz": 366}}}, "ground_state": {"method": "r²SCAN", "program": "dft", "energy_above_hull_meV_per_atom": 92, "magnetic_order": "none"}, "notes_on_the_results": {"notes": ["By Löwdin's projections in the DFT code, Ir's d orbitals hold 8.33 electrons, and dxy + dx²−y² − (dxz + dyz)/2 − dz² is +0.14, with z along the axis of Vzz. These counts move charge from anions to cations, so they compare only between sites with like neighbours, and to about 0.03 electron. A positive imbalance makes Vzz more positive, but uneven p orbitals, which aren't counted, often outweigh it.", "The gradient at Ir is less sure than the known error says.", "At Sc and Mg, a coarser mesh of k-points may change the gradient by up to a quarter, or by 0.04 × 10²¹ V/m² where it is small."]}, "run_times": {"this_property": ["r²SCAN single point with electric field gradients (5 atoms, 4,800 k-points): 1.8 min on 4 vCPUs (Intel Xeon).", "r²SCAN single point with electric field gradients on a coarser k-mesh as a check (5 atoms, 2,025 k-points): 37 s on 4 vCPUs (Intel Xeon).", "r²SCAN single point (5 atoms, 1,152 k-points): 20 s on 4 vCPUs (AMD EPYC).", "Together these used 11 vCPU-minutes."]}}